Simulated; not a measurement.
{"property": "how strain changes a hop's barrier", "host": "bixbyite Y2O3", "formula": "Y2O3", "defect": "an interstitial Ru", "symbol": "Ru_i", "method": "Plane-wave PAW DFT, in a supercell of 160 sites with one k-point away from Γ, Gaussian smearing of 0.01 eV and no symmetry, at 0 K and without vibrations, dispersion or spin–orbit coupling. The starts are the lowest form and the highest saddle of the lowest path for long-range travel that a search with elastic bands had found in r²SCAN, without strain and with an older build. r²SCAN relaxed the atoms to 0.005 eV/Å without strain, and to 0.01 at each strain of the series. The saddle, to twice those forces, came from a minimum-mode search that tested its curvature and order once but not its ends, and was mostly followed by relaxations across that mode and our own Newton steps along it. HSE06 and PBEsol each moved the atoms again, without strain. Each method has its own lattice and elastic constants, and its cutoff's middle is 570 eV in r²SCAN, 510 eV in HSE06 and 510 eV in PBEsol. Each relaxed cell was searched for lower electronic states, with an open shell's net spin held. A strained one starts from the unstrained structure and magnetic order, so another form may come lower under strain. Dipoles come from the stress less the perfect supercell's, averaged over the defect's own symmetry. Charged formation energies have Kumagai and Oba's correction, with r²SCAN's static permittivity and its slope in the strain. Their dipoles take the band edge's own slope, in place of the program's estimated offset. A barrier is a plain difference of energies.", "known_error": "This kind missed its check against measurements. The main methods missed five measured migration volumes, all small, by 93% of their mean size on average. Only one was in a host with a gap, germanium, where r²SCAN has the right sign but over twice the size. No saddle's anisotropy was checked. A migration volume can depend on the supercell's size, mostly in oxides and Ge. In r²SCAN a larger supercell changed 13 of 77 migration volumes by over 10% and 0.5 Å³, with a median of 19% among those. Ten of them were among the 32 in oxides, and two among the five in Ge.", "definitions": "Strain and stress are positive in tension. The conventional cell's a lies along x and its b in the plane of x and y, and tensors are listed as xx, yy, zz, yz, xz and xy. The elastic dipole is minus the formation energy's slope in the strain, with the atoms' chemical potentials fixed. The relaxation volume is that energy's slope in the pressure, where 1 Å³ is 6.24 meV/GPa. It's the crystal's change of volume at a fixed number of sites. An atom's listed neighbours are only its nearest, and may leave out bonds that are over about a tenth longer. A charged defect's values depend on where its electrons go, and have the Fermi level tied to the valence band's top unless they name the conduction band. Where a strain splits either edge, dipoles and slopes take its mean. The barrier is the saddle's energy over the lowest form's, which needn't lie beside it, and leaves out the defect's formation. The migration dipole is the saddle's less the mean over the lowest form's orientations, and a positive migration volume means that pressure raises the barrier. Under biaxial strain the crystal is a film on the named plane with a free face, and under uniaxial stress a bar along the named direction with free sides, both by linear elasticity. Slopes are for the printed orientation under each equivalent plane or direction. The series takes at each sign the one that lowers the energy most, as if the defect could turn, and does so for the form and the saddle separately, so it gives the easiest copy of this hop, which needn't be enough for long-range travel. The barrier's slopes hold only while a strain splits the lowest form's orientations by less than kT.", "notes": ["By the search, a change of spin on the way could lower the barrier.", "This charge needn't be the stable one at a given Fermi level.", "All the methods share a supercell and k-point that needn't have the host's symmetry. Where an unpaired electron has nearly equal orbitals to choose from, that can pick one or turn the dipole.", "In r²SCAN the program doubted the state or energy of the saddle (changed_orbitals).", "In r²SCAN the search for lower electronic states lowered the saddle by 0.45 eV, and the values are for that lower state."], "host_crystal": {"space_group": "Ia-3", "a_b_c_Å": {"r²SCAN": [10.609, 10.609, 10.609], "HSE06": [10.587, 10.587, 10.587], "PBEsol": [10.544, 10.544, 10.544]}, "volume_per_atom_Å3": {"r²SCAN": 14.93, "HSE06": 14.83, "PBEsol": 14.65}, "bulk_modulus_GPa": {"r²SCAN": 149, "HSE06": 149, "PBEsol": 149}, "elastic_constants_in_r²SCAN_GPa": {"C11": 223, "C12": 112, "C44": 75}, "band_gap_eV": {"r²SCAN": 4.67, "HSE06": 5.69, "PBEsol": 4.12}, "gap_under_pressure_meV_per_GPa": {"r²SCAN": 27.2, "HSE06": 28.9, "PBEsol": 25.6}}, "lowest_form": {"charge": 2, "net_spin_μB": 0, "structure_in_r²SCAN": {"point_group_within_0.1_Å": "-3", "in_words": "One Ru lies between the sites, with 6 O at 2.17 Å and 6 Y at 2.82 Å.", "nearest_atoms_Å": ["Ru 0.00 0.00 0.00", "O 1.22 -1.06 -1.45", "O -1.06 1.45 -1.22", "O -1.22 1.06 1.45", "O -1.45 -1.22 -1.06", "O 1.06 -1.45 1.22", "O 1.45 1.22 1.06", "Y 0.01 -2.81 -0.31", "Y -2.81 0.31 -0.01", "Y -0.31 -0.01 -2.81", "Y -0.01 2.81 0.31", "Y 2.81 -0.31 0.01", "Y 0.31 0.01 2.81"]}, "Bader_charges_and_volumes_in_r²SCAN": "Ru +0.87 e and 14.2 Å³; the perfect host's O -1.47 e and 16.2 Å³; the perfect host's Y +2.21 e and 12.9 Å³", "elastic_dipole_eV": {"r²SCAN": [6.3, 6.3, 6.3, -2.4, -2.4, 2.4], "HSE06": [6.1, 6.1, 6.1, -2.2, -2.2, 2.2], "PBEsol": [6.1, 6.1, 6.1, -2.6, -2.6, 2.6]}, "relaxation_volume_Å3": {"r²SCAN": 6.7, "HSE06": 6.6, "PBEsol": 6.6}, "relaxation_volume_with_the_Fermi_level_at_the_conduction_band_Å3": {"r²SCAN": 15.4, "HSE06": 15.8, "PBEsol": 14.8}}, "saddle": {"charge": 2, "net_spin_μB": 2, "structure_in_r²SCAN": {"point_group_within_0.04_Å": "1", "in_words": "One Ru lies between the sites, with 2 O at 1.97 to 2.03 Å, 1 O at 2.23 Å and 1 Y at 2.79 Å. One Y lies between the sites, with 4 O at 2.14 to 2.24 Å, 1 O at 2.63 Å and 1 Ru at 2.79 Å. A site of Y, which in the perfect crystal has 6 neighbours at a mean 2.28 Å, is empty, with 1 O at 1.78 Å, 1 O at 1.93 Å and 4 O at 2.46 to 2.64 Å from its middle. The host's other largest moves are O by 0.51 Å, O by 0.38 Å, O by 0.36 Å and O by 0.36 Å. The largest moments, in μB, are 1.60 on Ru.", "nearest_atoms_Å": ["Y 0.43 -0.47 1.16", "Ru -0.41 0.45 -1.33", "O -1.09 1.17 0.98", "O 1.16 -1.22 -0.75", "O 1.19 1.58 -1.49", "O -1.69 -1.12 -1.22", "O -1.25 -1.60 1.85", "O 1.71 1.21 1.66", "O -0.99 1.29 -3.31", "O 0.99 -1.26 3.61"]}, "Bader_charges_and_volumes_in_r²SCAN": "Ru +0.95 e and 15.6 Å³; Y +2.04 e and 13.2 Å³", "elastic_dipole_eV": {"r²SCAN": [10.3, 15.5, 0.6, -3.0, 4.4, 7.3], "HSE06": [10.3, 15.7, 0.6, -3.1, 5.1, 7.2], "PBEsol": [9.9, 14.9, 0.5, -2.9, 4.2, 7.2]}, "relaxation_volume_Å3": {"r²SCAN": 9.5, "HSE06": 9.5, "PBEsol": 9.1}, "relaxation_volume_with_the_Fermi_level_at_the_conduction_band_Å3": {"r²SCAN": 18.2, "HSE06": 18.8, "PBEsol": 17.3}}, "hop": {"largest_moves_between_its_ends": "Ru by (-0.7, 0.9, 1.9) Å and Y by (0.8, -0.8, 0.6) Å", "barrier_eV": {"r²SCAN": 3.05, "HSE06": 3.16, "PBEsol": 3.38}, "migration_dipole_eV": {"r²SCAN": [4.0, 9.3, -5.7, -3.0, 4.4, 7.3], "HSE06": [4.2, 9.6, -5.5, -3.1, 5.1, 7.2], "PBEsol": [3.8, 8.8, -5.6, -2.9, 4.2, 7.2]}, "migration_volume_Å3": {"r²SCAN": 2.7, "HSE06": 2.9, "PBEsol": 2.5}, "slopes_of_the_barrier": {"meV_per_%_of_biaxial_strain": {"(0 0 1)": {"r²SCAN": -190, "HSE06": -191, "PBEsol": -184}, "(0 1 0)": {"r²SCAN": 110, "HSE06": 107, "PBEsol": 108}, "(1 0 0)": {"r²SCAN": 5, "HSE06": 0, "PBEsol": 7}}, "meV_per_%_of_strain_under_uniaxial_stress": {"[1 1 0]": {"r²SCAN": -164, "HSE06": -163, "PBEsol": -159}, "[1 -1 0]": {"r²SCAN": 11, "HSE06": 10, "PBEsol": 12}, "[1 0 -1]": {"r²SCAN": 96, "HSE06": 104, "PBEsol": 94}, "[1 0 1]": {"r²SCAN": -8, "HSE06": -18, "PBEsol": -7}, "[0 1 -1]": {"r²SCAN": -34, "HSE06": -37, "PBEsol": -32}, "[0 1 1]": {"r²SCAN": 37, "HSE06": 37, "PBEsol": 37}}}, "classical_rates_with_an_assumed_prefactor_of_1e13_per_s": {"at_400_°C": {"log10_of_hops_per_s": {"r²SCAN": -9.9, "HSE06": -10.7, "PBEsol": -12.3}, "factor_at_1_GPa_of_pressure": {"r²SCAN": 0.75, "HSE06": 0.73, "PBEsol": 0.76}, "range_of_the_methods_in_decades": 2.4}}}, "agreement_of_the_methods": "Each of the defect's volumes and slopes has 3 methods. Of the 13 that aren't close to zero, they agree on every sign, and their range is a median 7% of the largest size. With r²SCAN in a supercell of 320 sites with its own shape and k-point, the migration volume is 2.5 Å³ against 2.7, which differs by 1% of the host's volume per atom. Its dipole's components change by up to 0.4 eV and its principal values by 0.4, of at most 14.5. The barrier there is 2.98 eV against 3.05, a change of 2%.", "series_in_r²SCAN": {"hydrostatic_pressure": {"volume_change_%": [-1.5, 0.0, 1.5], "pressure_GPa": [2.31, 0.0, -2.16], "lowest_form": {"mean_distance_from_Ru_to_its_6_nearest_O_Å": [2.17, 2.175, 2.18]}, "saddle": {"mean_distance_from_Ru_to_its_2_nearest_O_Å": [1.995, 2.001, 2.008]}, "barrier_eV": [3.091, 3.054, 3.015]}, "biaxial_strain_on_(0 0 1)_unless_another_is_named": {"strain_%": [-2.0, -1.0, 0.0, 1.0, 2.0], "stress_GPa": [-4.7, -2.29, 0.0, 2.16, 4.2], "volume_change_per_unit_strain": 0.99, "lowest_form": {"mean_distance_from_Ru_to_its_6_nearest_O_Å": [2.167, 2.171, 2.175, 2.179, 2.182]}, "saddle": {"plane": ["(0 1 0)", "(0 1 0)", null, "(0 0 1)", "(0 0 1)"], "mean_distance_from_Ru_to_its_2_nearest_O_Å": [1.997, 1.999, 2.001, 2.01, 2.018]}, "barrier_eV": [2.81, 2.937, 3.054, 2.853, 2.638]}, "uniaxial_stress_along_[1 1 0]_unless_another_is_named": {"strain_%": [-1.0, 0.0, 1.0], "stress_GPa": [-1.81, 0.0, 1.76], "volume_change_per_unit_strain": 0.4, "lowest_form": {"direction": ["[1 -1 0]", null, "[1 1 0]"], "mean_distance_from_Ru_to_its_6_nearest_O_Å": [2.171, 2.175, 2.174]}, "saddle": {"direction": ["[1 0 -1]", null, "[1 1 0]"], "mean_distance_from_Ru_to_its_2_nearest_O_Å": [2.001, 2.001, 2.006]}, "barrier_eV": [2.979, 3.054, 2.918]}}, "run_times": ["r²SCAN relaxation and search for lower states of the perfect supercell, in the DFT code (160 atoms): 117 s on 16 vCPUs (AMD EPYC).", "r²SCAN relaxation and search for lower states, in the DFT code (161 atoms): 1,026 s on 16 vCPUs (Intel Xeon Platinum 8259CL).", "r²SCAN relaxations and searches for lower states under strain of the perfect supercell, in the DFT code, 6 runs (160 atoms): 215 to 550 s each on 16 vCPUs (AMD EPYC).", "r²SCAN relaxations and searches for lower states under strain, in the DFT code (161 atoms): 3,741 s on 16 vCPUs (AMD EPYC 9755).", "r²SCAN saddle search and search for lower states, in the DFT code (161 atoms): 3,634 s on 16 vCPUs (Intel Xeon 6975P-C).", "r²SCAN saddle searches and searches for lower states under strain, in the DFT code (161 atoms): 4,530 s on 16 vCPUs (Intel Xeon 6975P-C).", "HSE06 relaxation and search for lower states of the perfect supercell, in the DFT code (160 atoms): 39 s on one H200.", "HSE06 relaxation and search for lower states, in the DFT code (161 atoms): 47 s on one H100.", "HSE06 saddle search and search for lower states, in the DFT code (161 atoms): 74 s on one H100.", "PBEsol relaxation and search for lower states of the perfect supercell, in the DFT code (160 atoms): 136 s on 8 vCPUs (AMD EPYC).", "PBEsol relaxation and search for lower states, in the DFT code (161 atoms): 251 s on 8 vCPUs (AMD EPYC 9755).", "PBEsol saddle search and search for lower states, in the DFT code (161 atoms): 642 s on 8 vCPUs (AMD EPYC 9755).", "r²SCAN relaxation and search for lower states of the perfect supercell, in the DFT code (320 atoms): 580 s on 32 vCPUs (AMD EPYC).", "r²SCAN relaxation and search for lower states, in the DFT code (321 atoms): 1,237 s on 32 vCPUs (AMD EPYC 9755).", "r²SCAN saddle search and search for lower states, in the DFT code (321 atoms): 1,872 s on 32 vCPUs (AMD EPYC 9755)."]}